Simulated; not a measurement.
{"formula": "HgCd2SeS2", "space_group": "Cmc2_1", "property": "point defect", "of": {"defect": "N on S's site"}, "method": {"name": "HSE06 supercell at one k-point, with the atoms held where r²SCAN+rVV10 left them after a search in PBEsol, and corrected for its size", "program": "VASP 6.6.1, with our DFT code for the band gap and the permittivities, and pydefect 0.10.1 for the correction"}, "notes": ["Charges from +3 to −1 were calculated, in a supercell of 48 atoms whose images lie 10.0 Å apart. There, at one mean-value k-point, away from Γ, VASP relaxed 17 defect structures with PBEsol, and then, with r²SCAN+rVV10, the best at each charge that the defect held. A relaxation stops, often at its first step in the second functional, once it is predicted to gain under 4 meV more in the first or 8 meV in the second, and that gain is counted. One that runs out of steps may have up to 50 meV left. The size correction (after Kumagai and Oba) uses a static permittivity of 11.2 to 13.3 by axis.", "Each charge's spin was chosen at a k-point that splits degenerate levels, and in PBEsol unless another came close there, so a higher one may be the true one. Only the nearest neighbours are listed, so longer bonds may be left out.", "The remaining notes are on the crystal's structure and ground state.", "Without spin–orbit coupling, a narrow gap in r²SCAN+rVV10 of a compound of Sb, Te, Hg or Tl can be too wide as well as too narrow."], "caution": "Some of these results are doubtful; see the notes after them.", "structure": {"cell": {"a": 12.623, "b": 7.278, "c": 6.87}, "sites": [["Hg", "4a", 0, 0.1774, 0], ["Cd", "8b", 0.1722, 0.3383, 0.4831], ["Se", "4a", 0, 0.1718, 0.6115], ["S", "8b", 0.1696, 0.3363, 0.114]], "relaxed_in": "r²SCAN+rVV10", "starting_structure": "a calculated one from the Alexandria database"}, "values": {"host_band_gap_eV": 1.39, "stable_charges": null, "transition_levels": [{"charges": "+3/+2", "above_valence_band_eV": 0.13, "below_conduction_band_eV": 1.26}, {"charges": "+2/-1", "above_valence_band_eV": null, "below_conduction_band_eV": null}]}, "ground_state": {"method": "r²SCAN+rVV10", "program": "our DFT code", "energy_above_hull_meV_per_atom": 29, "magnetic_order": "none"}, "notes_on_the_results": {"notes": ["VASP then ran HSE06 on six of the defect's structures and on the perfect cell, with the atoms held. Those are the states that were stable in r²SCAN or might become so, and the hybrid hasn't tested any other charge. The valence-band top is the perfect cell's highest level, moved by r²SCAN's step from its k-point to the true top, and the gap of 1.4 eV is HSE06's by our DFT code. These values leave out spin–orbit coupling, which narrows the ground state's gap by 0.03 eV.", "The study in r²SCAN has these doubts. The closed shell at a charge of +1 came out unstable beside a stable open one, from whose structure it wasn't started. So a lower form or spin of it may have been missed, and its energy and levels aren't settled. The hybrid ran only on its structures, so a level beside a charge of +1 isn't settled here either.", "As the Fermi level rises through the gap, the defect's charge seems to go from +3 to +2, then −1. (+3/+2) lies 0.13 eV above the valence-band top and 1.26 eV below the conduction-band bottom. (+2/−1) isn't settled, and came out 0.40 eV above the valence-band top and 0.99 eV below the conduction-band bottom. It takes more than one electron at once (negative U), and there the charge +1 lies 0.22 eV higher and 0 lies 0.17 eV higher.", "Counting from the valence-band top, the study from r²SCAN+rVV10's energies, in the same gap, has (+3/+2) at 0.04 eV; (+2/−1) at 0.22 eV. Not all of that study's levels are settled.", "At a charge of −1, it has 1 Hg at 2.16 Å and 3 Cd at 2.18 Å, where S had 3 Cd at 2.53 Å and 1 Hg at 2.56 Å. At a charge of +2, with one unpaired electron and 75% of the atoms' spin on one N, it has 1 S at 1.66 Å, 1 Hg at 2.25 Å and 1 Cd at 2.27 Å, where S had 3 Cd at 2.53 Å and 1 Hg at 2.56 Å (of which 2 Cd are now 3.03 to 4.50 Å away), and lies 1.4 Å off the site, and one S atom has moved 1.5 Å towards the defect's site. At a charge of +3, with two unpaired electrons and 62% of the atoms' spin on one N, it has 1 S at 1.57 Å, 1 Cd at 2.35 Å and 1 Hg at 2.71 Å, where S had 3 Cd at 2.53 Å and 1 Hg at 2.56 Å (of which 2 Cd are now 3.13 to 4.27 Å away), and lies 1.3 Å off the site, and one S atom has moved 1.6 Å towards the defect's site.", "That near the valence-band top, and at so high a charge, (+3/+2) may not lie in the gap at all, given the error of the correction for the cell's size."], "on_the_method": {"known_error": "Only two deep acceptors' levels were checked, which were 0.06 and 0.13 eV deeper than measured."}}, "run_times": {"this_property": ["Our DFT code, r²SCAN single point, 2 runs (12 atoms): 14 s (36 k-points) and 27 s (120 k-points) on 4 vCPUs (AMD EPYC).", "Our DFT code, r²SCAN single point with band energies (12 atoms, 72 k-points, bands at 84 k-points): 18 s on 16 vCPUs (AMD EPYC).", "Our DFT code, r²SCAN single point with band energies (12 atoms, 72 k-points, bands at 4 k-points): 24 s on 4 vCPUs (AMD EPYC).", "Our DFT code, HSE06 single point (12 atoms, 60 k-points): 1.8 min on 16 vCPUs (AMD EPYC).", "Our DFT code, r²SCAN single point with band energies (12 atoms, 64 k-points, bands at 4 k-points): 17 s on 4 vCPUs (AMD EPYC).", "Our DFT code, r²SCAN DFPT Γ-point phonons, permittivity and Born charges with their ground state (12 atoms, 72 k-points, further k-points of its own for the field's response): 1.8 min on 16 vCPUs (AMD EPYC).", "pydefect, finite-size charge corrections, 25 runs: 2 to 3 s each on 4 vCPUs, summing to 52 s.", "Its runs, timed or not, include those on the perfect crystal, and the semilocal search for the defect's structures."]}}